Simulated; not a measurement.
{"formula": "K3NdTb2S6", "space_group": "C2/m", "property": "refractive index and optical absorption", "method": {"name": "r²SCAN+rVV10 by independent particles, moved to HSE06's gap, without excitons, local fields, phonons or spin–orbit coupling", "program": "our DFT code", "known_error": "We have no test with 4f electrons held in the core, and in our tests on 54 other crystals with direct gaps over 1.2 eV, it missed the refractive index measured below the gap by 3% on average."}, "notes": ["The 4f electrons of Nd and Tb are held in the core, so every transition from or to them is missing, and the real crystal can absorb light below these onsets.", "The onsets share the error of HSE06's gap. In our tests on six semiconductors with 4f electrons in the core, HSE06's gap was narrower than the measured one, mostly an edge of absorption, by 0.35 eV on average and by up to 0.6.", "Coordinates of k are in the reciprocal axes of the conventional cell.", "The remaining notes are on the crystal's structure and ground state.", "Nd and Tb are calculated as trivalent, with their 4f electrons held in the core, so those moments and levels are left out. Their PAW files are pslibrary's, regenerated with an added f projector that was set by agreement with VASP.", "The gap in r²SCAN+rVV10 is usually too narrow, but the 4f levels that are left out, above all Pr's and Tb's, can really lie inside a wide gap, and make the real one narrower still."], "values": {"refractive_index_at_long_wavelengths": 2.17, "electronic_permittivity": 4.69, "refractive_index_at_589_nm": 2.27, "refractive_index_at_589_nm_by_polarisation": {"perpendicular to the ab plane": 2.18, "along b": 2.32, "along a": 2.32}, "birefringence_at_long_wavelengths": 0.112, "birefringence_at_589_nm": 0.141, "abbe_number": 15, "onset_of_direct_absorption_at_1_per_μm_eV": 3.75, "onset_above_band_gap_eV": 0.58, "onset_of_direct_absorption_at_10_per_μm_eV": 3.86, "direct_absorption_at_589_nm_per_μm": 0, "efficiency_of_an_ideal_solar_cell_0.5_μm_thick_by_direct_absorption_percent": 0.4}, "structure": {"cell": {"a": 7.07, "b": 12.246, "c": 7.649, "beta": 107.96}, "sites": [["K", "2a", 0, 0, 0], ["K", "4g", 0, 0.3345, 0], ["Nd", "2d", 0, 0.5, 0.5], ["Tb", "4h", 0, 0.1668, 0.5], ["S", "4i", 0.228, 0, 0.7068], ["S", "8j", 0.2395, 0.3295, 0.707]], "relaxed_in": "r²SCAN+rVV10", "starting_structure": "a calculated one from the Alexandria database"}, "ground_state": {"method": "r²SCAN+rVV10", "program": "our DFT code", "energy_above_hull_meV_per_atom": 3, "magnetic_order_without_4f_moments": "none"}, "notes_on_the_results": {"notes": ["Every transition is moved up by 0.62 eV, which makes the least direct gap 3.54 eV, as in HSE06. The band gap in HSE06 is 3.17 eV, and without phonons nothing is absorbed between the two.", "The transition across r²SCAN+rVV10's least direct gap, at a point near k = (0, 0.89, 0), is forbidden or nearly so: its Kane energy 2|p|²/m is under 0.01 eV. The first transition at that point whose mean Kane energy is 1 eV or more lies 0.32 eV higher.", "The polarisations' onsets lie close together: their spread, from where one reaches 1 per μm to where all do, is 0.06 eV.", "Up to 11 eV, the mean ε₂, smoothed by 0.1 eV, has peaks of 7.1 at 4.5 eV, 7.8 at 7.1 eV and 7.4 at 8.2 eV.", "Sunlight (AM1.5G) offers 1.2 mA/cm² above the band gap of 3.17 eV, of which a film 500 nm thick on a mirror, with no reflection at its front, absorbs 0.1 by direct transitions. With only the radiative loss of a perfect absorber with that gap, a film's efficiency would be 0.4%. With so indirect a gap a real film also absorbs with a phonon's help, as silicon does, and could be far more efficient."]}, "run_times": {"this_property": ["Our DFT code, HSE06 single point with band energies (12 atoms, 36 k-points, bands at 4 k-points): 2.7 min on 16 vCPUs (Intel Xeon).", "Our DFT code, r²SCAN+rVV10 single point with independent-particle optics (12 atoms, 63 k-points, 120 bands, k·p interpolation between the k-points): 1.7 min on 4 vCPUs (Intel Xeon).", "Our DFT code, r²SCAN+rVV10 single point with independent-particle optics (12 atoms, 63 k-points, 1 k-point for the optics, 40 empty bands): 43 s on 4 vCPUs (Intel Xeon).", "Together these used 53 vCPU-minutes."]}}